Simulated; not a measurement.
{"formula": "SrCu2O2", "space_group": "I4_1/amd", "property": "band gap's change with temperature", "method": {"name": "the non-adiabatic theory of Allen, Heine and Cardona, with r²SCAN's electrons and harmonic phonons from displaced atoms in a supercell", "program": "VASP 6.6.1, with our DFT code for the Born charges, the electronic permittivity and the expansion's effect on the gap; UPET 0.3.1 for the learned potentials; phonopy 4.13.0 to test the phonons; and our own scripts for the force constants, the longest polar waves, Fröhlich's estimate and the expansion", "known_error": "In our tests on tetrahedral group IV, III–V and II–VI semiconductors, 12 slopes near 300 K were typically 12% off measurement, mostly too gentle, and 15 zero-point shifts 40% off (most against the values in Miglio et al., arXiv:2011.12765), mostly too large in size, but other crystals may err far more: in LiH the method missed nearly all of the gap's measured fall from 0 to 300 K."}, "notes": ["Each shift, and each change of the cell, is from the static crystal, whose atoms are at rest. A band edge's shift is positive upward in energy. The edges' wave vectors are the ground state's, and a real or warm crystal may order its valleys otherwise. Excitons, spin–orbit coupling and the phonons' anharmonicity are left out.", "The thermal expansion is by the quasi-harmonic approximation to first order, in the learned potential PET-OMAD, on a structure that the potential relaxed and DFT didn't. Its strains are put on the cell that is given, and DFT gives their effect on the gap.", "The phonons were calculated in one supercell, of 80 atoms and with one wave vector for its electrons, and interpolated to a mesh of 14×14×14, with a correction for longer polar waves.", "A broadening of the levels by 20 meV leaves the polar phonons' part of the slope unsure by about 20%, and usually too steep.", "The real gap of some compounds of Cu widens with warming. If this is such a crystal, even the slope's sign may be wrong. After our tests, and with our DFT code, this method gave PbTe +0.03 meV/K in all and −0.08 at a fixed lattice, against a measured +0.3 to +0.5 (quoted in arXiv:1809.02643).", "Fröhlich's binding, αħω, is what the field of the polar phonons alone would give a carrier at its band edge, and is only for comparison. Its mass is the square of the mean of √m over directions and over the edge's bands, a polar phonon's energy from the edge.", "The remaining notes are on the crystal's structure and ground state.", "r²SCAN binds monovalent Cu in oxides too weakly against divalent Cu and the metal, by about 0.1 eV for each Cu atom in our test against measurement. So it makes Cu₂O unstable against CuO and Cu, though the real one is stable.", "r²SCAN puts Cu's and Ag's filled d levels too high, so such a compound's gap is typically 0.8 to 1.5 eV too narrow, and can close."], "caution": "Some of these results are doubtful; see the notes after them.", "structure": {"origin_choice": 2, "cell": {"a": 5.459, "c": 9.795}, "sites": [["Sr", "4a", 0, 0.75, 0.125], ["Cu", "8d", 0, 0, 0.5], ["O", "8e", 0, 0.25, 0.1251]], "relaxed_in": "r²SCAN", "starting_structure": "a calculated one from the Materials Project"}, "values": {"slope_at_300_K_meV_per_K": null, "zero_point_shift_meV": null, "shift_at_300_K_meV": null, "change_from_0_to_300_K_meV": null, "band_gap_at_300_K_in_r²SCAN_eV": null, "by_vibrations_at_a_fixed_lattice": {"slope_at_300_K_meV_per_K": -0.55, "zero_point_shift_meV": -149, "shift_at_300_K_meV": -266}, "valence_edge_at_a_fixed_lattice": {"at": "Γ", "slope_at_300_K_meV_per_K": 0.17, "zero_point_shift_meV": 79, "shift_at_300_K_meV": 108}, "conduction_edge_at_a_fixed_lattice": {"at": "Γ", "slope_at_300_K_meV_per_K": -0.39, "zero_point_shift_meV": -71, "shift_at_300_K_meV": -158}, "frohlich_coupling": {"hole": 2.7, "electron": 1.3}, "frohlich_binding_meV": {"hole": 83, "electron": 41}, "frohlich_mass_m_e": {"hole": 1.4, "electron": 0.33}, "mean_electronic_permittivity": 5.6, "mean_static_permittivity": 13.8, "mean_polar_phonon_meV": 30, "mean_phonon_meV": 31, "rms_displacement_along_one_axis_pm": {"O": {"0 K": 6.4, "300 K": 11.4}, "Cu": {"0 K": 5.0, "300 K": 11.6}, "Sr": {"0 K": 4.3, "300 K": 9.6}}}, "ground_state": {"method": "r²SCAN", "program": "our DFT code", "energy_above_hull_meV_per_atom": 29, "band_gap_eV": 2.12, "magnetic_order": "none"}, "repeats": [{"of": "the gap with temperature", "report": ["Where the record gives no value, any figure that this repeat has for it isn't a value either.", "The gap with temperature isn't repeated, since only one program here has this theory in r²SCAN."]}], "notes_on_the_results": {"notes": ["The expansion changes the volume by +0.56% at 0 K and +1.36% at 300 K, by which temperature it has changed a by +0.63% and c by +0.08%.", "That would move the gap by +12 meV at 0 K and +51 meV at 300 K, with a slope of +0.027 meV/K.", "A second learned potential, PET-MAD, gives its own expansion, likewise of a structure that it relaxed, which moves the gap by +22 meV at 0 K and +60 meV at 300 K, with a slope of −0.076 meV/K.", "The two potentials differ too much for either to be trusted.", "With that expansion the gap's shifts at 0 and 300 K would be −137 and −215 meV, with a slope of −0.526 meV/K. Those totals are too unsure to be among the values, and the shifts at a fixed lattice aren't those of a real crystal.", "Halving that mesh moves the shifts at 0 and 300 K by 28 and 11 meV, and the slope by 0.08 meV/K.", "In VASP's runs for the vibrations, the gap between the wave vectors of the ground state's edges is 2.13 eV before any shift."]}, "run_times": {"this_property": ["Our DFT code, r²SCAN single point, 8 runs (10 atoms): from 7 s (5×5×5 k-mesh) to 14 s (245 k-points) on 4 vCPUs, summing to 89 s.", "Our DFT code, r²SCAN DFPT permittivity and Born charges with their ground state (10 atoms, 5×5×5 k-mesh, further k-points of its own for the field's response): 13 s on 16 vCPUs (AMD EPYC).", "The learned potential PET-OMAD, relaxation, and quasi-harmonic phonons in supercells (10-atom unit cell): 39 s on 4 vCPUs (Intel Xeon).", "Our DFT code, r²SCAN single point with band energies, 7 runs (10 atoms, 75 k-points, bands at 40 k-points): 9 to 12 s each on 4 vCPUs, summing to 76 s.", "The learned potential PET-MAD, relaxation, and quasi-harmonic phonons in supercells (10-atom unit cell): 44 s on 4 vCPUs (Intel Xeon)."]}}